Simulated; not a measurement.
{"formula": "GeTe", "space_group": "R3m", "property": "point defect", "of": {"defect": "Zn on Ge's site"}, "method": {"name": "HSE06 supercell at one k-point, with the atoms relaxed from where r²SCAN+rVV10 left them after a search in PBEsol, and corrected for its size, with r²SCAN+rVV10's changes of energy in a larger supercell of 100 atoms", "program": "VASP 6.6.1, with our DFT code for the band gap and the permittivities, and pydefect 0.10.1 for the correction", "known_error": "This sort of defect wasn't checked systematically, but donors' levels deeper than 0.1 eV were 0.3 eV from measured ones on average, and anion vacancies' 0.5 eV; those tests had no larger supercell and no relaxation in the hybrid. This method failed a later check on impurities in Ge, which was that check's only host with a gap under 1 eV. It missed 9 of 19 measured levels, and we allowed at most a fifth. With each missed one put at a band edge, it was off by 31% of the gap on average, and a guess of mid-gap by 24%. That leaves out 11 more, which it hadn't settled or hadn't been run for."}, "notes": ["Charges from +2 to −2 were calculated, in a supercell of 50 atoms whose images lie 10.8 Å apart. There, at one mean-value k-point, away from Γ, VASP relaxed 27 defect structures with PBEsol, and then, with r²SCAN+rVV10, the best at each charge that the defect held. A relaxation stops, often at its first step in the second functional, once it is predicted to gain under 4 meV more in the first or 8 meV in the second, and that gain is counted. One that runs out of steps may have up to 50 meV left. The size correction (after Kumagai and Oba) uses a static permittivity of 39 to 104 by axis.", "An electron that might trap itself beside it wasn't sought. Only the nearest neighbours are listed, so longer bonds may be left out.", "The remaining notes are on the crystal's structure and ground state.", "A real form can lie above another if it is made at high pressure or temperature. DFT can also misrank two forms, as r²SCAN puts rutile above anatase, and hcp Co above bcc.", "Without spin–orbit coupling, a narrow gap in r²SCAN+rVV10 of a compound of Sb, Te, Hg or Tl can be too wide as well as too narrow."], "caution": "The crystal's structure or ground state is in some doubt; see the notes after the results.", "values": {"host_band_gap_eV": 0.73, "stable_charges": [0], "transition_levels": []}, "structure": {"cell": {"a": 4.172, "c": 10.81}, "sites": [["Ge", "3a", 0, 0, 0], ["Te", "3a", 0, 0, 0.4677]], "relaxed_in": "r²SCAN+rVV10", "starting_structure": "a calculated one from the Materials Project"}, "ground_state": {"method": "r²SCAN+rVV10", "program": "our DFT code", "energy_above_hull_meV_per_atom": 24, "magnetic_order": "none"}, "notes_on_the_results": {"notes": ["VASP then relaxed the perfect cell and three of the defect's structures in HSE06, on the same lattice but without dispersion forces. The perfect cell's atoms moved by up to 0.01 Å, which gained 0.02 eV, and the defect's structures were given the same moves beforehand. The valence-band top is the perfect cell's highest level, moved by r²SCAN's step from its k-point to the true top, and the gap of 0.7 eV is HSE06's by our DFT code. These values leave out spin–orbit coupling, which narrows the ground state's gap by 0.08 eV.", "With r²SCAN+rVV10, VASP also relaxed the states that are stable or nearly so in a larger supercell, of 100 atoms whose images lie 14.0 Å apart, and corrected them likewise. That changed their energies by −0.11 eV at 0 and −0.03 eV at −1. HSE06 wasn't run in that cell, and its energies at those charges are given the same changes.", "The defect is neutral at every Fermi level, with no level found in the gap. No positive state was found to be stable in the gap. No negative state was found to be stable in the gap (though the crossing (0/−1) lies only 0.08 eV inside the conduction band).", "Counting from the valence-band top, the study from r²SCAN+rVV10's energies, in the same gap, has no level in the gap.", "At a charge of 0, it has 3 Te at 2.66 Å, where Ge had 6 Te at 2.80 to 3.24 Å (of which 3 Te are now 3.46 to 3.58 Å away), and lies 0.5 Å off the site.", "The defect's own relaxation in HSE06 gained 0.01 eV at 0 and 0.01 eV at −1.", "These further numbers aren't settled. A state at a charge of −2 isn't counted, since a carrier is held only weakly or loosely, and a distortion that wasn't calculated might trap it. If it is counted, then by HSE06's own states, at 0, −1 and −2, the uncounted state at a charge of −2 misses being stable by 0.06 eV. The energy of so spread an electron depends on the cell. At its one k-point, the perfect crystal's lowest empty level lies 0.44 eV above the conduction-band bottom, and the electron gains up to 0.10 eV by exchange with itself.", "The functionals r²SCAN+rVV10, HSE06 and DD-RSH-CAM agree that this defect stays neutral, with no donor or acceptor level. Further charges may be stable in r²SCAN+rVV10. These results aren't independent: each hybrid starts from r²SCAN+rVV10's structures and spins and tries no other charge, and r²SCAN+rVV10 takes HSE06's band edges.", "Across a series of dopants on Ge's site in this crystal, r²SCAN+rVV10 and HSE06 agree on the trend of the levels that both give as values. Among 13 dopants, 33 pairs of those levels have the same charges and lie at least 5% of the gap apart in some functional, and both put 33 of these pairs in the same order. That leaves out any level that one of them doesn't settle, on which they may agree less. On whether a dopant can turn positive, negative, both or neither anywhere in the gap, they agree for 17 of the 21 whose stable charges both give. DD-RSH-CAM has too few of those levels to be compared.", "The remaining notes are on the crystal's structure and ground state.", "The crystal lies 24 meV per atom above another structure of this formula, one from Alexandria in space group R-3m, whose strongest bonds, judged by their lengths, form layers."]}, "run_times": {"this_property": ["Our DFT code, r²SCAN single point, 2 runs (2 atoms): 4 s (9×9×9 k-mesh) and 7 s (196 k-points) on 4 vCPUs (Intel Xeon).", "Our DFT code, r²SCAN single point with band energies, 4 runs (2 atoms): from 4 s (432 k-points, bands at 45 k-points) to 12 s (432 k-points, bands at 249 k-points) on 4 vCPUs, summing to 24 s.", "Our DFT code, HSE06 single point with band energies (2 atoms, 7×7×7 k-mesh, bands at 8 k-points): 24 s on 16 vCPUs (AMD EPYC).", "Our DFT code, r²SCAN DFPT Γ-point phonons, permittivity and Born charges with their ground state (2 atoms, 9×9×9 k-mesh, 18×18×18 k-mesh for the density and further k-points of its own for the field's response): 2.0 min on 4 vCPUs (AMD EPYC).", "pydefect, finite-size charge corrections, 29 runs: 1 to 4 s each on 4 vCPUs, summing to 61 s.", "Its runs, timed or not, include those on the perfect crystal, and the semilocal search for the defect's structures."]}}